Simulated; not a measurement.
{"formula": "Sr3Lu4O9", "space_group": "R3", "property": "refractive index and optical absorption", "method": {"name": "r²SCAN by independent particles, moved to HSE06's gap, without excitons, local fields, phonons or spin–orbit coupling", "program": "dft", "known_error": "In our tests on 54 crystals with direct gaps over 1.2 eV, it missed the refractive index measured below the gap by 3% on average, while Abbe numbers were about a quarter too high, and absorption near the edge was often only half the measured."}, "notes": ["r²SCAN puts lutetium's filled 4f level too high, so it may form the valence top here or mix into it, where a real crystal's doesn't.", "The remaining notes are on the crystal's structure and ground state.", "The gap in r²SCAN is typically 20 to 30% too narrow, by our tests."], "structure": {"cell": {"a": 5.862, "c": 24.71}, "sites": [["Sr", "3a", 0, 0, 0], ["Sr", "3a", 0, 0, 0.1704], ["Sr", "3a", 0, 0, 0.568], ["Lu", "3a", 0, 0, 0.3047], ["Lu", "3a", 0, 0, 0.4296], ["Lu", "3a", 0, 0, 0.743], ["Lu", "3a", 0, 0, 0.8685], ["O", "9b", 0.0218, 0.6133, 0.0351], ["O", "9b", 0.0821, 0.3449, 0.4775], ["O", "9b", 0.0875, 0.7491, 0.9188]], "relaxed_in": "r²SCAN", "starting_structure": "a guess, made by putting other elements into another crystal's structure, and relaxing or resizing it with learned potentials"}, "values": {"refractive_index_at_long_wavelengths": 1.89, "electronic_permittivity": 3.58, "refractive_index_at_589_nm": 1.92, "refractive_index_at_589_nm_by_polarisation": {"across c": 1.91, "along c": 1.93}, "birefringence_at_long_wavelengths": 0.017, "birefringence_at_589_nm": 0.02, "abbe_number": 43, "onset_of_direct_absorption_at_1_per_μm_eV": 5.06, "onset_above_band_gap_eV": 0.1, "onset_of_direct_absorption_at_10_per_μm_eV": 6.02, "direct_absorption_at_589_nm_per_μm": 0, "efficiency_of_an_ideal_solar_cell_0.5_μm_thick_by_direct_absorption_percent": 0.0}, "ground_state": {"method": "r²SCAN", "program": "dft", "energy_above_hull_meV_per_atom": 53, "magnetic_order": "none"}, "notes_on_the_results": {"notes": ["Every transition is moved up by 1.16 eV, which makes the least direct gap 4.97 eV, as in HSE06. That is also its band gap.", "The transition across r²SCAN's least direct gap, at Γ, is allowed: its Kane energy 2|p|²/m is 1.45 eV, as a mean over polarisations (0.00 across c and 4.3 along c). Another strong transition lies only 0.13 eV higher, and isn't counted.", "Some polarisation reaches 1 per μm at 4.98 eV, and at 5.13 eV all of them do, a spread of 0.15 eV. By axis, it is first reached at 5.13 eV across c and 4.98 eV along c.", "Up to 12 eV, the mean ε₂, smoothed, has a peak of 4.6 at 9.7 eV.", "The onsets share the error of HSE06's gap. In our tests on crystals other than halides to which it gave 4 to 6 eV, HSE06 missed 14 measured band gaps by 0.4 eV on average, nearly always too narrow, and 28 edges of absorption by as much, either way."]}, "run_times": {"this_property": ["HSE06 single point with band energies (16 atoms, 25 k-points, bands at 3 k-points): 24 s on 16 vCPUs (AMD EPYC).", "r²SCAN single point with independent-particle optics, 2 runs (16 atoms, 81 k-points): 36 s (1 k-point for the optics, 65 empty bands) and 5.6 min (87 empty bands) on 4 vCPUs (AMD EPYC).", "Together these used 31 vCPU-minutes."]}}